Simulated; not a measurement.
{"formula": "CsAgPu2S4", "space_group": "Cmcm", "property": "orbital make-up of the electronic states", "method": {"name": "r²SCAN+rVV10, with Löwdin's projections of the states", "program": "our DFT code", "known_error": "In our tests on 61 crystals, our DFT code and VASP agreed within 0.05 eV on a centre and 1 point on a share nine times in ten, but another choice of orbitals often changes a share by 10 to 60% of itself, and typically moves a centre by 0.1 eV, or by 0.3 for an early metal's d and 0.7 for a metal's p."}, "notes": ["Our DFT code projects the states on free atoms' orbitals, made orthogonal by Löwdin's method, and our own script averages over energy, so counts and shares are approximate.", "A shell's centre is the mean energy of the middle 80% of its filled states, over all its element's atoms, and its marks are the means around their 10% and 90% points. Its count includes its share of the bonds, so a formally empty shell has one too.", "Energies are from the valence-band top, and states are counted down to −12 eV, or −17 for Cs 5p, Pu 6d and S 3p. A shell may have gaps between its marks, so its centre is a mean and needn't be a level. Weight in a distant band can pull a mark far out, and the centre too.", "In reality the 5f states of Pu are much changed by spin–orbit coupling and by correlation, which are left out, so their figures are only a rough guide.", "The shares of the highest filled and the lowest empty state are means over any states that are degenerate with them. Those within 0.3 eV can differ, since a flatter band nearby can outweigh that state.", "The rest of the states lies in shells that aren't named, such as most elements' outer s, or in no orbital, as between the atoms. Most metals' empty p shells aren't projected on, so their neighbours' counts and shares take in part of that weight.", "The empty d shell of Cs isn't projected on, so the other atoms' shares take in part of that weight.", "The d shell of Pu is wide enough to take in part of the neighbours' states, so its weight in the filled states can be too high.", "These states are calculated without spin–orbit coupling, which would split Cs 5p.", "The remaining notes are on the crystal's structure and ground state.", "A partly filled 5f shell has several states in r²SCAN, and a calculation can end in one that is up to 0.1 eV per atom above the lowest, with another gap and another ranking of the magnetic orders.", "r²SCAN puts the filled 5f levels of plutonium too high and the empty ones too low, so the real gap may be much wider than r²SCAN's.", "The ground state's two gaps alone don't show whether spin–orbit coupling has inverted the bands.", "r²SCAN+rVV10 can choose the wrong magnetic order, or give one to a crystal that really has none."], "caution": "The crystal's structure or ground state is in some doubt; see the notes after the results.", "values": {"filled_shells": {"Cs 5p": {"electrons_per_atom": 6.0, "centre_eV": -8.83, "lower_mark_eV": -9.1, "upper_mark_eV": -7.9}, "Ag 4d": {"electrons_per_atom": 9.7, "centre_eV": -4.79, "lower_mark_eV": -5.7, "upper_mark_eV": -2.4}, "Pu 6d": {"electrons_per_atom": 2.0, "centre_eV": null, "lower_mark_eV": null, "upper_mark_eV": -2.3}, "Pu 5f": {"electrons_per_atom": 5.3, "centre_eV": -1.15, "lower_mark_eV": -2.5, "upper_mark_eV": -0.6}, "S 3p": {"electrons_per_atom": 4.7, "centre_eV": -3.36, "lower_mark_eV": -5.3, "upper_mark_eV": -1.9}}, "shares_within_0.3_eV_of_the_valence_band_top_percent": {"Pu 5f": 65, "S 3p": 27, "Pu 6d": 4, "Ag 4d": 2, "the rest": 3}, "shares_within_0.3_eV_of_the_conduction_band_bottom_percent": {"Pu 5f": 89, "Pu 6d": 6, "S 3p": 3, "the rest": 2}, "shares_of_the_highest_filled_state_percent": {"Pu 5f": 56, "S 3p": 39, "Ag 4d": 3, "the rest": 2}, "shares_of_the_lowest_empty_state_percent": {"Pu 5f": 52, "Pu 6d": 37, "S 3p": 4, "Ag 4d": 1, "the rest": 6}, "other_spins_edge_below_the_valence_band_top_eV": 1.26, "other_spins_edge_above_the_conduction_band_bottom_eV": 0.96, "top_and_bottom_have_opposite_spins": false}, "structure": {"cell": {"a": 4.152, "b": 14.231, "c": 14.22}, "sites": [["Cs", "4c", 0, 0.1137, 0.25], ["Ag", "4c", 0, 0.8348, 0.25], ["Pu", "8f", 0, 0.37, 0.0609], ["S", "4a", 0, 0, 0], ["S", "4c", 0, 0.4323, 0.25], ["S", "8f", 0, 0.2554, 0.599]], "relaxed_in": "r²SCAN+rVV10", "starting_structure": "a calculated one from the Alexandria database"}, "ground_state": {"method": "r²SCAN+rVV10", "program": "our DFT code", "energy_above_hull_meV_per_atom": 21, "magnetic_order": "ferromagnetic", "kind_of_order_is_decided_in_this_method": false}, "notes_on_the_results": {"notes": ["Part of Pu 6d lies far down, among the s bands, which pull its lower mark down to −13.2 eV, and can pull its centre too, which comes out at −5.30 eV, so neither is given as a value.", "The highest energy at which Cs 5p holds most of the states is −8.46 eV, and the next band begins 2.55 eV above that.", "The remaining notes are on the crystal's structure and ground state.", "The ground state's moments on plutonium are the spins alone, without the orbital moments that spin–orbit coupling brings. The real moments on plutonium, and their order, may be quite different, or they may vanish.", "The magnetic order is undecided, since the lowest states are too close to rank with confidence.", "The gap depends on the order: in r²SCAN+rVV10 and on the same k-points, another state, with opposed spins and no net moment, has a gap that is 0.41 eV wider."]}, "run_times": {"this_property": ["Our DFT code, r²SCAN+rVV10 single point with density of states (16 atoms, 192 k-points, 784-point k-mesh for the density of states, spin-polarised): 4.2 min on 16 vCPUs (Intel Xeon)."]}}